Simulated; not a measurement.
{"formula": "Na2InPuI6", "space_group": "R3", "property": "magnetic ground state among collinear orders", "method": {"name": "r²SCAN+rVV10", "program": "dft", "known_error": "On compounds of Ce, Yb and the actinides in our tests, it told rightly whether a magnet has a net moment or is an antiferromagnet in 29 of 41, and gave moments to 30 of 43 that have no magnetic order."}, "notes": ["The moments are spins alone, and a site's is that within a sphere whose radius is about 0.4 of its atom's shortest bond.", "The values with spin–orbit coupling rest on a further run, with no atom moved and the spins started along c. All the others leave it out. A small change in an actinide's spin doesn't show that the coupling matters little.", "A partly filled 5f shell has several states in r²SCAN, and a calculation can end in one that is up to 0.1 eV per atom above the lowest, with another gap and another ranking of the magnetic orders.", "The moments on plutonium are the spins alone, without the orbital moment, which opposes the spin and is usually as large or larger. The real moments on plutonium, and their order, may be quite different, or they may vanish. With five 5f electrons plutonium's real moment is about 1 μB at most, and with six it is zero, so a larger spin here doesn't mean a larger real moment.", "r²SCAN puts the filled 5f levels of plutonium too high and the empty ones too low, so the real gap may be much wider than r²SCAN's, as it was by 1.5 to 2 eV in our tests of three dioxides."], "caution": "Some of these results are doubtful; see the notes after them.", "structure": {"cell": {"a": 7.972, "c": 22.133}, "sites": [["Na", "3a", 0, 0, 0], ["Na", "3a", 0, 0, 0.4878], ["In", "3a", 0, 0, 0.1843], ["Pu", "3a", 0, 0, 0.6729], ["I", "9b", 0.003, 0.3409, 0.4148], ["I", "9b", 0.0118, 0.6316, 0.2519]], "relaxed_in": "r²SCAN+rVV10", "starting_structure": "a calculated one from the Alexandria database"}, "values": {"magnetic_order": "ferromagnetic", "kind_of_order_is_decided_in_this_method": false, "net_moment_μB_per_formula_unit": 5.0, "magnetisation_T": 0.14, "site_moments_μB": {"Pu": 4.94}, "with_spin_orbit": {"sizes_of_spin_moments_μB": {"Pu": 4.77}, "net_spin_moment_μB_per_formula_unit": 4.87}, "without_it_on_the_same_k_points": {"sizes_of_spin_moments_μB": {"Pu": 4.94}, "net_spin_moment_μB_per_formula_unit": 5.0}, "list_of_orders_from_another_structure_or_filling": [{"order": "spins opposed in 2/3 of the Pu–Pu pairs at 7.92 Å and 2/3 at 8.77 Å", "energy_meV_per_magnetic_atom": -30}, {"order": "spins opposed in 2/3 of the Pu–Pu pairs at 7.92 Å and 1/3 at 8.77 Å", "energy_meV_per_magnetic_atom": -30}, {"order": "parallel spins", "energy_meV_per_magnetic_atom": 0}, {"order": "spins opposed in none of the Pu–Pu pairs at 7.92 Å and all at 8.77 Å", "energy_meV_per_magnetic_atom": 0.3}]}, "ground_state": {"method": "r²SCAN+rVV10", "program": "dft", "energy_above_hull_meV_per_atom": 37}, "notes_on_the_results": {"notes": ["By their coarse meshes of k-points, the list's energies can be several meV off.", "The magnetic order is undecided, since the lowest states are too close to rank with confidence. One of them has opposed spins and no net moment, and the values are for another.", "This is the lowest state found from four collinear starts. The list's distances and energies, per Pu, are from rougher runs with fewer k-points, on the structure to which parallel spins first relaxed. With the two compared states relaxed and with the full k-points, the best other state lies 0.1 meV per Pu higher. The gap depends on the order: in r²SCAN+rVV10 and on the same k-points, another state, with opposed spins and no net moment, has a gap that is 0.07 eV wider.", "Parallel spins gain 38 meV per Pu by a distortion that changes the crystal's symmetry, to which an opposed order led, and the comparison allows for that. Much of that gain may come from another filling of the f orbitals, and not from the atoms' moves.", "A distortion to a lower symmetry shifts atoms by up to 0.03 Å, which is averaged out in the structure that is given.", "The list is from before parallel spins gained 38 meV per Pu, so its differences hold much of that gain, and aren't couplings of the spins."]}}